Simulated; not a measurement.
{"formula": "CdZnSeS", "space_group": "P3m1", "property": "surface energy and band edges", "of": {"face": "(1 0 -1 2)", "terminations": ["half a plane of S, with Cd at 0.95 Å beneath it as cut", "half a plane of S, with Zn at 0.74 Å beneath it as cut"]}, "method": {"name": "r²SCAN on a slab, with HSE06 for the band edges that are marked so", "program": "dft", "known_error": "In our tests on ten faces, ionisation energies were on average 0.4 eV off in HSE06 and 0.8 in r²SCAN, and up to 1.1 and 1.7 too low (MgO), and seven faces' affinities 0.3 and 0.4 eV off on average, and up to 0.9 and 1.2; the surface energy is untested."}, "notes": ["The band edges are the crystal's own, and leave out the face's states in the gap, which either side may hold.", "The cut leaves half of one plane on each side, and a face that ends in a whole plane can have very different values.", "The cut breaks 3.8 Cd–S (2.53 Å), 2.5 Cd–Se (2.65 Å), 2.5 Zn–Se (2.48 Å) and 1.3 Zn–S (2.33 Å) bonds per nm², for the two new faces together.", "The slab's two sides differ, so its energy and stress are their means, and any pair of numbers is in the order of the terminations.", "The slab is bare and stoichiometric. A learned potential (PET-OMat) chose its cut and starting positions, from which r²SCAN relaxed it, with its middle held. A reconstruction may have been missed.", "The remaining notes are on the crystal's structure and ground state.", "The gap in r²SCAN is typically 20 to 30% too narrow, by our tests."], "caution": "Some of these results are doubtful; see the notes after them.", "values": {"mean_surface_energy_J_per_m2": 0.71, "ionisation_energy_eV": [6.77, 6.63], "electron_affinity_eV": [5.07, 4.93], "ionisation_energy_hse06_eV": [7.16, 7.0], "electron_affinity_hse06_eV": [4.92, 4.76], "filled_surface_states_above_valence_top_eV": 0.83, "mean_tensile_surface_stress_averaged_over_directions_N_per_m": 0.2, "outer_atoms_move_out_from_slab_middle_A": [{"S": 0.47}, {"S": 0.35}]}, "structure": {"cell": {"a": 4.074, "c": 6.691}, "sites": [["Cd", "1a", 0, 0, 0], ["Zn", "1b", "1/3", "2/3", 0.4852], ["Se", "1a", 0, 0, 0.6043], ["S", "1b", "1/3", "2/3", 0.1374]], "relaxed_in": "r²SCAN", "starting_structure": "a calculated one from the Open Quantum Materials Database", "slab": {"atoms": 72, "thickness_A": 21.8, "surface_cell": {"a": 8.15, "b": 9.72, "gamma": 90.0}}}, "ground_state": {"method": "r²SCAN", "program": "dft", "energy_above_hull_meV_per_atom": 41, "magnetic_order": "none"}, "notes_on_the_results": {"notes": ["Relaxing moves Cd atoms by up to 1.1 Å, so the values are of a face that has rearranged, and may no longer end as it was cut.", "Another cut of this face gives 0.63 J/m², as the mean of its two sides."]}, "run_times": {"this_property": ["The learned potential PET-OMat, first guess at the structure, which DFT may not use (4 atoms): 7 s on 4 vCPUs (AMD EPYC).", "The learned potential PET-OMat, screening and relaxations of candidate slabs, 4 runs (at most 128 atoms): from 27 s (1 face) to 3.1 min (12 faces) on 16 vCPUs (AMD EPYC), summing to 6.2 min.", "r²SCAN relaxation in a fixed cell, 8 runs (cell with vacuum): from 11 s (16 atoms, 12 k-points, 4 steps) to 2.5 min (72 atoms, 4 k-points, 8 steps) on 16 vCPUs, summing to 6.5 min.", "r²SCAN single point, 11 runs: from 6 s (4 atoms, 108 k-points) to 67 s (4 atoms, 2,128 k-points) on 4 vCPUs (AMD EPYC), summing to 4.8 min.", "r²SCAN single point, 16 runs: from 18 s (48 atoms, 4 k-points, cell with vacuum) to 9.1 min (72 atoms, 42 k-points, cell with vacuum) on 16 vCPUs (AMD EPYC), summing to 28 min.", "r²SCAN single point with band energies, 4 runs (cell with vacuum): from 29 s (24 atoms, 15 k-points, bands at 26 k-points) to 3.1 min (72 atoms, 9 k-points, bands at 17 k-points) on 16 vCPUs (AMD EPYC), summing to 7.3 min.", "r²SCAN single point with band energies, 2 runs (4 atoms, bands at 1 k-point): 5 s (75 k-points) and 7 s (144 k-points) on 4 vCPUs (AMD EPYC).", "HSE06 single point (4 atoms, 144 k-points): 10 s on 16 vCPUs (AMD EPYC).", "HSE06 single point, 4 runs (cell with vacuum): from 26 s (16 atoms, 6 k-points) to 3.8 min (48 atoms, 4 k-points) on 16 vCPUs (AMD EPYC), summing to 6.8 min.", "Together these used 15 vCPU-hours.", "These runs were for 6 cuts of its faces together."]}}